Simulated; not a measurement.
{"material": "amorphous SiO₂/largely crystalline HfO₂ with an oxide layer of 50% Mo and 50% Zr", "family": "dipole layers between amorphous silica and largely crystalline hafnia", "design": {"dopant": "Zr", "codopant": "Mo", "share": 50}, "added_cations_1e14_per_cm2": {"Mo": 3.63, "Zr": 3.63}, "method": "Learned potentials made this structure. NEP89 quenched the two films, and PET-MAD relaxed them, and then, with every mass set to 25 u, melted the middle of the stack at 5000 K, held it at 3200 K for 4.5 ps, cooled it to 1400 K in 9 ps and then to 100 K, and relaxed it. r²SCAN at 500 eV (PAW, Γ point, dipole correction) then relaxed it for up to 12 steps, towards 0.12 eV/Å. Atoms tagged 0 stayed where the potentials put them, and those tagged 2 moved as one body. The undoped stacks' and crystalline oxides' values were calculated beforehand in the DFT code, with the same PAW files. A threshold shift is the vacuum step of a blank, which is the same stack with a layer of HfO₂, less this stack's.", "check_against_measurements": "This method missed its check: for six elements, differences between mean shifts were 0.32 V off, where 0.25 was allowed and predicting no change gives 0.44. That supports a large change's direction, and not its size. The other quantities are unchecked. No measured shift was compared for Mo. No measured shift was compared for Zr.", "limits": "There is no silicon channel, gate metal or fixed charge, and the layer was put at the interface by hand. The potentials have no explicit long-range electrostatics. PET-MAD's energies favour large dipoles more than r²SCAN's do, so it probably exaggerates differences between layers. The slab's free faces can set its gap. The melt's height is fixed by an assumed volume for each oxide, which the added thickness mostly repeats.", "note": "This is one small glass. Its step scatters from glass to glass by 0.6 to 1.2 V, depending on the layer, so only the mean of many is a prediction. A state's shares are as the DFT code divides it among the atoms, and another division would give other shares.", "zero_of_the_shifts": "The blank only adds HfO₂ to HfO₂, which should shift nothing, yet its vacuum step lies 0.26 ± 0.05 V from that of the stack with no layer, for an unknown cause. So the zero of these shifts is unsure by about that much, and those from the blank were mostly more negative than the measured ones. This layer's mean shift is negative from the blank and positive from the stack with no layer, so the calculation doesn't show which way it moves a threshold.", "threshold_shift_of_all_cells_V": {"mean": -0.153, "standard_error": 0.071, "cells": 123, "mean_from_the_stack_with_no_layer": 0.115}, "r2SCAN": {"vacuum_step_hafnia_less_silica_eV": -3.312, "slab_gap_eV": 0.8, "highest_filled_state_shares": {"Si": 0.05, "O": 0.95, "Hf": 0.0, "Zr": 0.0, "Mo": 0.0}, "lowest_empty_state_shares": {"Si": 0.0, "O": 0.38, "Hf": 0.05, "Zr": 0.02, "Mo": 0.56}, "threshold_shift_V": 2.065, "largest_force_left_eV_per_angstrom": 0.519, "dopants": {"Mo": {"effective_coordination_number": 4.05, "oxygen_bond_angstrom": 1.787, "share_of_its_oxygens_on_Si": 0.06, "share_of_its_oxygens_on_Hf": 0.67}, "Zr": {"effective_coordination_number": 5.13, "oxygen_bond_angstrom": 2.073, "share_of_its_oxygens_on_Si": 0.15, "share_of_its_oxygens_on_Hf": 0.65}}, "Si_O_Si_bridges": 46, "oxygens_on_one_Si": 5, "O_O_bonds": 0}, "structure_from_the_learned_potentials": {"cell_angstrom": [10.5, 10.5, 30.0], "elements": "Si O O O O O O Si O Si O O Si O Si Si O O O O O O O Si O Si Si Si O Si O O Si O Si O O O Si Si O O O O O O Si Si O O O O O O Si Si O O O O O Si Si O O O O Si O Si O Si Hf O O Hf O O Hf Hf Hf O O Hf O O Hf O O O O O O Hf Hf O O Hf O O O O O O O O Hf O O Hf O O Hf Hf O O Hf O O O O O O Hf O Hf O O O Hf O O O Hf Hf Hf Hf O O O O O Hf Hf Zr O Mo O Mo O O O O Zr Mo Mo O O O O O O O O O O Zr O O O O Zr", "tags": "1110101010101110100110010101011000111110100101100001110011010011010000012111122211122211212122121112111211122212212212112221211112122121212122221111111111111111111111111111", "positions_angstrom": [[7.898, 1.955, 10.61], [1.579, 8.426, 12.707], [7.022, 1.306, 16.678], [4.388, 4.452, 6.097], [0.225, 6.912, 11.148], [7.135, 4.186, 6.03], [1.732, 2.077, 11.711], [8.097, 5.47, 6.405], [7.095, 1.947, 12.08], [2.338, 1.19, 5.841], [6.392, 1.574, 9.785], [5.652, 2.505, 7.474], [5.568, 6.994, 9.598], [6.984, 6.229, 9.993], [5.656, 6.223, 13.797], [0.326, 8.301, 8.466], [8.378, 0.378, 10.141], [5.387, 7.601, 8.075], [7.51, 8.94, 7.008], [6.024, 10.022, 12.49], [2.483, 5.839, 11.97], [2.685, 3.723, 7.809], [7.8, 0.941, 7.599], [0.433, 2.748, 10.91], [9.202, 10.196, 5.453], [5.82, 1.107, 12.542], [0.176, 9.542, 5.784], [0.865, 5.677, 11.978], [9.549, 5.746, 5.704], [3.268, 2.204, 11.158], [7.965, 8.605, 11.409], [5.148, 8.707, 5.813], [6.307, 1.23, 8.246], [0.181, 9.492, 7.398], [0.908, 8.404, 11.198], [3.732, 3.739, 11.101], [9.391, 8.468, 9.24], [4.3, 6.08, 10.06], [7.406, 4.886, 9.144], [5.132, 10.328, 6.069], [0.11, 9.061, 18.488], [1.743, 5.409, 5.869], [5.978, 4.854, 8.311], [0.412, 4.305, 11.349], [0.517, 6.892, 7.676], [3.324, 1.728, 9.606], [3.878, 5.292, 11.396], [0.481, 6.482, 6.102], [0.49, 7.967, 5.316], [2.345, 2.781, 5.384], [3.814, 0.568, 5.524], [5.494, 8.229, 10.668], [1.483, 8.516, 9.642], [9.481, 2.198, 11.221], [2.765, 4.144, 6.239], [6.256, 7.944, 6.744], [7.844, 3.567, 9.94], [6.354, 7.559, 13.191], [8.501, 5.274, 7.981], [4.317, 1.387, 12.04], [6.557, 0.323, 5.406], [7.849, 10.387, 6.337], [6.454, 8.596, 11.904], [10.349, 9.615, 11.337], [1.267, 0.123, 5.212], [0.88, 2.643, 9.347], [5.297, 0.058, 7.695], [2.272, 2.344, 8.554], [1.971, 1.234, 7.425], [5.749, 4.013, 6.92], [7.004, 6.656, 6.125], [8.975, 9.457, 10.477], [10.124, 2.306, 24.353], [9.268, 7.11, 15.742], [4.73, 0.302, 20.641], [0.429, 0.014, 16.926], [9.553, 1.113, 18.13], [3.726, 4.055, 24.78], [2.284, 7.553, 23.258], [4.875, 5.803, 24.346], [0.682, 5.906, 20.674], [6.417, 9.469, 15.155], [2.096, 7.449, 21.094], [10.122, 5.805, 24.362], [6.124, 5.804, 22.761], [6.166, 0.553, 24.727], [5.332, 3.914, 18.175], [5.032, 3.954, 20.286], [8.975, 7.556, 24.788], [0.397, 5.893, 13.513], [8.978, 0.562, 24.788], [7.624, 2.3, 19.487], [8.976, 4.054, 24.783], [4.873, 9.3, 24.352], [3.182, 0.783, 19.194], [0.874, 9.298, 22.776], [7.577, 9.684, 19.046], [8.341, 4.384, 19.181], [0.754, 8.881, 15.896], [0.917, 4.057, 24.726], [2.556, 9.271, 19.444], [1.997, 4.201, 21.206], [4.678, 7.362, 20.651], [3.402, 9.302, 22.964], [10.081, 7.523, 20.687], [6.913, 7.4, 16.441], [6.052, 9.093, 20.542], [8.653, 2.306, 22.964], [0.918, 0.555, 24.726], [7.539, 7.555, 23.254], [4.523, 6.649, 14.957], [3.726, 7.553, 24.779], [10.125, 9.304, 24.363], [5.951, 5.79, 20.768], [8.652, 9.307, 22.977], [3.398, 5.804, 22.963], [3.307, 7.512, 19.182], [0.881, 2.304, 22.771], [1.479, 6.456, 18.797], [1.91, 0.647, 21.009], [0.872, 5.808, 22.774], [3.405, 2.302, 22.97], [6.167, 4.06, 24.726], [0.997, 2.602, 20.654], [3.727, 0.551, 24.782], [0.795, 9.128, 20.569], [9.513, 4.277, 15.32], [9.06, 8.771, 13.905], [5.164, 8.675, 18.623], [7.54, 0.556, 23.26], [7.511, 4.359, 21.084], [8.651, 5.806, 22.973], [6.166, 7.55, 24.722], [3.092, 5.78, 16.116], [7.537, 4.056, 23.254], [0.126, 7.28, 17.452], [4.873, 2.303, 24.359], [2.249, 2.494, 19.225], [6.127, 2.31, 22.776], [7.181, 7.531, 21.119], [0.916, 7.556, 24.736], [6.127, 9.299, 22.769], [2.288, 4.053, 23.254], [2.29, 0.552, 23.255], [0.43, 7.738, 14.217], [4.532, 10.498, 16.516], [5.51, 1.412, 15.947], [6.6, 5.552, 18.923], [8.019, 8.701, 15.355], [1.264, 6.478, 15.956], [0.19, 3.505, 17.621], [6.768, 5.358, 14.592], [0.281, 1.633, 15.573], [5.137, 8.489, 16.643], [8.51, 0.619, 19.463], [0.435, 3.376, 15.946], [7.331, 3.945, 17.351], [7.225, 0.46, 21.141], [3.951, 5.279, 17.843], [4.94, 1.949, 18.737], [4.826, 3.04, 16.335], [5.686, 1.478, 14.166], [10.108, 4.113, 20.215], [2.158, 0.504, 17.513], [9.852, 0.342, 20.62], [2.106, 3.999, 15.586], [7.991, 5.452, 16.138], [9.226, 5.878, 18.044], [4.958, 5.417, 12.611], [3.362, 7.656, 17.074], [8.793, 9.775, 16.438], [5.814, 2.019, 20.664]]}, "structure_after_r2SCAN": {"cell_angstrom": [10.5, 10.5, 30.0], "elements": "Si O O O O O O Si O Si O O Si O Si Si O O O O O O O Si O Si Si Si O Si O O Si O Si O O O Si Si O O O O O O Si Si O O O O O O Si Si O O O O O Si Si O O O O Si O Si O Si Hf O O Hf O O Hf Hf Hf O O Hf O O Hf O O O O O O Hf Hf O O Hf O O O O O O O O Hf O O Hf O O Hf Hf O O Hf O O O O O O Hf O Hf O O O Hf O O O Hf Hf Hf Hf O O O O O Hf Hf Zr O Mo O Mo O O O O Zr Mo Mo O O O O O O O O O O Zr O O O O Zr", "tags": "1110101010101110100110010101011000111110100101100001110011010011010000012111122211122211212122121112111211122212212212112221211112122121212122221111111111111111111111111111", "positions_angstrom": [[7.985, 2.017, 10.61], [2.026, 8.594, 12.489], [7.718, 1.971, 16.117], [4.388, 4.452, 6.097], [0.66, 6.962, 11.035], [7.135, 4.186, 6.03], [1.826, 2.2, 11.744], [8.097, 5.47, 6.405], [7.175, 1.978, 12.097], [2.338, 1.19, 5.841], [6.476, 1.515, 9.803], [5.652, 2.505, 7.474], [5.643, 7.098, 9.612], [7.028, 6.271, 9.977], [6.067, 6.209, 13.686], [0.326, 8.301, 8.466], [8.618, 0.508, 10.14], [5.387, 7.601, 8.075], [7.51, 8.94, 7.008], [6.005, 10.11, 12.584], [2.762, 5.774, 12.253], [2.685, 3.723, 7.809], [7.8, 0.941, 7.599], [0.51, 2.867, 10.96], [9.202, 10.196, 5.453], [5.864, 1.204, 12.551], [0.176, 9.542, 5.784], [1.139, 5.779, 12.02], [9.549, 5.746, 5.704], [3.34, 2.294, 11.137], [8.119, 8.866, 11.567], [5.148, 8.707, 5.813], [6.307, 1.23, 8.246], [0.181, 9.492, 7.398], [1.192, 8.51, 11.061], [3.89, 3.801, 11.031], [9.455, 8.482, 9.343], [4.379, 6.252, 10.206], [7.404, 4.91, 9.133], [5.132, 10.328, 6.069], [0.975, 9.466, 18.44], [1.743, 5.409, 5.869], [5.978, 4.854, 8.311], [0.585, 4.422, 11.44], [0.517, 6.892, 7.676], [3.346, 1.756, 9.612], [4.109, 5.31, 11.476], [0.481, 6.482, 6.102], [0.49, 7.967, 5.316], [2.345, 2.781, 5.384], [3.814, 0.568, 5.524], [5.707, 8.4, 10.605], [1.601, 8.643, 9.481], [9.539, 2.387, 11.297], [2.765, 4.144, 6.239], [6.256, 7.944, 6.744], [7.839, 3.597, 9.942], [6.46, 7.669, 13.133], [8.501, 5.274, 7.981], [4.366, 1.49, 12.07], [6.557, 0.323, 5.406], [7.849, 10.387, 6.337], [6.569, 8.758, 11.908], [10.571, 9.65, 11.325], [1.267, 0.123, 5.212], [0.912, 2.69, 9.392], [5.297, 0.058, 7.695], [2.272, 2.344, 8.554], [1.971, 1.234, 7.425], [5.749, 4.013, 6.92], [7.004, 6.656, 6.125], [9.147, 9.572, 10.529], [11.118, 2.782, 24.298], [9.952, 7.492, 15.757], [5.664, 0.729, 20.501], [1.161, 0.342, 16.842], [10.203, 1.368, 17.971], [4.72, 4.53, 24.724], [3.277, 8.029, 23.203], [5.868, 6.278, 24.291], [1.618, 6.372, 20.624], [7.108, 9.884, 15.121], [3.08, 7.894, 21.003], [11.116, 6.281, 24.306], [7.118, 6.28, 22.706], [7.16, 1.028, 24.672], [6.208, 4.435, 18.192], [6.025, 4.407, 20.298], [9.968, 8.032, 24.733], [0.578, 6.234, 13.486], [9.971, 1.038, 24.732], [8.534, 2.719, 19.444], [9.969, 4.529, 24.728], [5.866, 9.776, 24.296], [4.117, 1.212, 18.967], [1.867, 9.774, 22.721], [8.436, 10.083, 19.059], [9.339, 4.769, 19.064], [1.475, 9.245, 15.791], [1.911, 4.532, 24.671], [3.489, 9.698, 19.301], [2.999, 4.666, 21.144], [5.651, 7.786, 20.631], [4.395, 9.778, 22.909], [11.069, 8.008, 20.691], [7.538, 7.722, 16.273], [6.96, 9.517, 20.508], [9.647, 2.782, 22.909], [1.911, 1.031, 24.671], [8.533, 8.031, 23.199], [4.971, 6.392, 14.9], [4.719, 8.029, 24.723], [11.118, 9.78, 24.308], [7.001, 6.253, 20.708], [9.646, 9.783, 22.922], [4.392, 6.279, 22.907], [4.251, 7.881, 19.153], [1.874, 2.78, 22.715], [2.361, 6.878, 18.681], [2.89, 1.108, 20.914], [1.866, 6.284, 22.719], [4.398, 2.778, 22.914], [7.16, 4.536, 24.671], [2.0, 3.077, 20.576], [4.72, 1.027, 24.727], [1.772, 9.62, 20.468], [10.266, 4.647, 15.337], [9.703, 9.08, 13.849], [6.075, 9.022, 18.596], [8.534, 1.032, 23.204], [8.546, 4.848, 21.024], [9.645, 6.282, 22.918], [7.159, 8.025, 24.667], [3.738, 6.072, 16.348], [8.531, 4.532, 23.199], [0.922, 7.69, 17.381], [5.866, 2.779, 24.303], [3.215, 2.956, 19.106], [7.12, 2.786, 22.721], [8.165, 8.004, 21.076], [1.91, 8.031, 24.681], [7.12, 9.775, 22.714], [3.282, 4.529, 23.198], [3.283, 1.028, 23.2], [1.082, 8.007, 14.142], [5.358, 11.046, 16.907], [6.058, 1.964, 15.911], [7.569, 5.981, 18.859], [8.709, 9.066, 15.3], [1.998, 6.852, 15.853], [0.38, 3.688, 17.834], [7.384, 5.579, 14.435], [0.924, 2.008, 15.56], [5.907, 9.002, 16.657], [9.387, 1.027, 19.462], [0.971, 3.669, 16.179], [8.105, 4.401, 17.229], [8.155, 0.93, 21.121], [4.831, 5.865, 18.084], [5.892, 2.456, 18.67], [5.481, 3.631, 16.349], [5.704, 1.697, 14.189], [11.09, 4.59, 20.227], [2.824, 0.999, 17.461], [10.827, 0.824, 20.518], [2.655, 4.29, 16.126], [8.63, 5.836, 15.925], [10.13, 6.311, 18.056], [5.366, 5.329, 12.541], [4.2, 8.075, 16.975], [9.511, 10.105, 16.4], [6.722, 2.451, 20.606]]}, "run_times": ["melt and quench of 2 cells with the learned potential PET-MAD, 64 runs (172 atoms): 2,144 to 6,633 s each on 4 vCPUs (AMD EPYC, Intel Xeon).", "r²SCAN relaxation, 127 runs (172 atoms): 118 to 975 s each on 16 vCPUs (AMD EPYC, Intel Xeon).", "HSE06 single point, 4 runs (172 atoms): 532 to 841 s each on 16 vCPUs (AMD EPYC)."]}